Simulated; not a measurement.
{"formula": "Tl2ScPuS4", "space_group": "P2/m", "property": "relaxed structure and formation energy", "method": {"name": "r²SCAN+rVV10", "program": "dft", "known_error": "On compounds of Pa to Cm in our tests, with or without rVV10, it missed over 50 measured formation enthalpies by 0.07 to 0.08 eV per atom and 147 volumes by 2.2% on average."}, "notes": ["A learned potential took the relaxation's first steps, and DFT finished it. No distortion of lower symmetry was looked for, except any that an order of spins or orbitals brings, so the crystal may be unstable against one.", "The values with spin–orbit coupling rest on a further run, with no atom moved and the spins started along c. All the others leave it out. With Pa to Cm we haven't tested the coupling's effect on the formation energy against measurement, and it can differ much between functionals and between programs.", "The hull is built from a list of measured and predicted phases of these elements, in the same method. Most of those were relaxed by a learned potential and then loosely by DFT, which in a few left the potential's cell as it was.", "In our tests the cohesive energies of 22 transition metals missed by 0.4 eV per atom on average, and a compound carries its elements' errors in proportion.", "In our tests the cohesive energies of Th to Cm missed by up to 1 eV per atom.", "Without spin–orbit coupling, which lowers free atoms of Tl, Pb, Bi and Po, the cohesive energy is too high.", "The density takes Pu's mass number as 244.", "A label such as Tl1 counts that element's sites, in the structure's order.", "Our list of phases has no other structure of this formula, so none was compared.", "A partly filled 5f shell has several states in r²SCAN, and a calculation can end in one that is up to 0.1 eV per atom above the lowest, with another gap and another ranking of the magnetic orders.", "The moments on plutonium are the spins alone, without the orbital moment, which opposes the spin and is usually as large or larger. The real moments on plutonium, and their order, may be quite different, or they may vanish. With five 5f electrons plutonium's real moment is about 1 μB at most, and with six it is zero, so a larger spin here doesn't mean a larger real moment.", "Plutonium has no stable isotope, so this crystal is radioactive.", "With spin–orbit coupling a gap in r²SCAN+rVV10 is usually too narrow, so it needn't be nearer the real one than the gap without.", "r²SCAN+rVV10 can choose the wrong magnetic order, or give one to a crystal that really has none."], "values": {"formation_energy_eV_per_atom": -1.543, "energy_above_hull_meV_per_atom": 19, "cohesive_energy_eV_per_atom": 4.66, "band_gap_eV": 0.81, "gap_is_direct": false, "least_direct_gap_eV": 0.86, "density_g_per_cm3": 6.89, "volume_Å3_per_atom": 24.89, "magnetic_order": "antiferromagnetic", "kind_of_order_is_decided_in_this_method": true, "net_moment_μB_per_formula_unit": 0.0, "formation_energy_with_spin_orbit_eV_per_atom": -1.498, "band_gap_with_spin_orbit_eV": 0.63, "dimensions_of_bonding": 3, "is_polar": false, "nearest_neighbours_Å": {"Sc–S": 2.61, "Pu–S": 2.77, "Tl–S": 3.14}, "neighbours": {"Tl1": "6 S at 3.14 Å", "Tl2": "6 S at 3.26 Å [TlS₆ octahedron, angles 74 to 106°]", "Sc": "6 S (2 at 2.61 and 4 at 2.64 Å) [ScS₆ octahedron, angles 84 to 96°]", "Pu": "6 S at 2.77 Å [PuS₆ octahedron, angles 83 to 97°]", "S1": "2 Sc at 2.64 Å, 1 Pu at 2.77 Å and 3 Tl (1 at 3.14 and 2 at 3.26 Å)", "S2": "1 Sc at 2.61 Å, 2 Pu at 2.77 Å and 3 Tl (2 at 3.14 and 1 at 3.26 Å)"}, "shortest_distances_of_other_pairs_Å": {"Tl–Tl": 3.92, "Sc–Sc": 3.92, "Pu–Pu": 3.92, "Sc–Pu": 3.95}, "lowest_mixture_of_other_formulas": [{"formula": "TlScS2", "space_group": "P6_3/mmc", "share_of_atoms": 0.5, "formation_energy_eV_per_atom": -1.608, "structure_is_from": "the Materials Project"}, {"formula": "TlPuS2", "space_group": "R-3m", "share_of_atoms": 0.5, "formation_energy_eV_per_atom": -1.515, "structure_is_from": "Alexandria"}], "energy_above_that_mixture_meV_per_atom": 19}, "structure": {"cell": {"a": 6.862, "b": 3.922, "c": 7.723, "beta": 106.69}, "sites": [["Tl", "1a", 0, 0, 0], ["Tl", "1e", 0.5, 0.5, 0], ["Sc", "1f", 0, 0.5, 0.5], ["Pu", "1g", 0.5, 0, 0.5], ["S", "2m", 0.2151, 0, 0.6923], ["S", "2n", 0.2493, 0.5, 0.301]], "relaxed_in": "r²SCAN+rVV10", "before_relaxation": {"source": "a calculated one from the Alexandria database", "space_group": "P2/m", "cell": {"a": 6.833, "b": 3.955, "c": 7.812, "beta": 106.9}, "sites": [["Tl", "1a", 0, 0, 0], ["Tl", "1e", 0.5, 0.5, 0], ["Sc", "1f", 0, 0.5, 0.5], ["Pu", "1g", 0.5, 0, 0.5], ["S", "2m", 0.2171, 0, 0.6903], ["S", "2n", 0.256, 0.5, 0.3065]]}}, "notes_on_the_results": {"notes": ["Through its 6 S, Tl1 shares edges with 6 Tl, 4 Sc and 2 Pu, and corners with 6 Pu. Through its 6 S, Tl2 shares edges with 6 Tl, 2 Sc and 4 Pu, and corners with 6 Sc. Through its 6 S, Sc shares edges with 6 Tl, 2 Sc and 4 Pu, and corners with 6 Tl. Through its 6 S, Pu shares edges with 6 Tl, 4 Sc and 2 Pu, and corners with 6 Tl.", "The formation energy is relative to hcp Tl, hcp Sc (ferromagnetic in r²SCAN+rVV10, unlike the real metal; the moments lower that metal by about 40 meV per Sc atom), distorted δ-Pu (not its usual form, antiferromagnetic in r²SCAN+rVV10, unlike the real metal) and orthorhombic S₈.", "Its gap is called direct or indirect in the zone of the magnetic cell, which is twice as large as the crystal's primitive cell and folds its bands. r²SCAN puts the filled 5f levels of plutonium too high and the empty ones too low, so the real gap may be much wider than r²SCAN's.", "Spin–orbit coupling changes the gap by at most a third, and on average narrows the direct gaps by under a third of the least one, so the bands are taken not to be inverted by it."]}, "run_times": {"relaxation_and_ground_state": ["The learned potential PET-OMat, first guess at the structure, which DFT may not use (8 atoms): 7 s on 4 vCPUs (AMD EPYC).", "r²SCAN+rVV10 single point, 5 runs (8 atoms, spin-polarised): from 49 s (100 k-points, light settings) to 1.8 min (96 k-points, light settings) on 4 vCPUs (Intel Xeon), summing to 7.4 min.", "r²SCAN+rVV10 single point, 14 runs (spin-polarised): from 11 s (16 atoms, 48 k-points, light settings) to 3.9 min (16 atoms, 105 k-points) on 16 vCPUs, summing to 11 min.", "r²SCAN+rVV10 relaxation, 5 runs (spin-polarised): from 89 s (8 atoms, 200 k-points, 3 steps) to 2.9 min (8 atoms, 96 k-points, 8 steps) on 16 vCPUs, summing to 9.9 min.", "r²SCAN+rVV10 single point with band energies, 4 runs (16 atoms, spin-polarised): from 38 s (48 k-points, bands at 12 k-points) to 4.8 min (105 k-points, bands at 109 k-points) on 16 vCPUs (Intel Xeon), summing to 12 min.", "r²SCAN+rVV10+SOC single point with band energies, 2 runs (16 atoms, 48 k-points): 2.6 min (bands at 12 k-points) and 20 min (with a search for the band edges over many further k-points) on 16 vCPUs.", "Together these used 15 vCPU-hours."]}}